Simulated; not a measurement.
{"film": "borosilicate glass with four B to 15 Si", "guest": "Sr", "charge": "+2", "method": "Plane-wave PAW DFT in our DFT code, at Γ, in fixed periodic cells with one added atom of the guest. Many starts were proposed by a learned potential, and r²SCAN found every structure here, with a cutoff of 330 eV, coarse grids and a held total spin. Energies are single points at those structures, with a free spin and the program's search for lower electronic states, in r²SCAN, r²SCAN+rVV10 and PBEsol at 570 eV, and in HSE06 and DD-PBE0 at 510 eV. (The cutoffs are smooth, and the program's warnings quote their upper ends, 10% higher.) Another method may prefer another site, spin or path than r²SCAN's. DD-PBE0 is PBE0 with 1/ε∞ of exact exchange, here 0.47. A full shell with a wide gap was tested for a magnetic state only in r²SCAN. There is no spin–orbit coupling, and no thermal or zero-point term. A cell's highest filled and lowest empty Kohn–Sham levels are given where they lie at the guest, shifted for its images, which can put them outside the gap.", "cells": "The film is modelled by 5 periodic cells, with no surface, which were chosen from 12 for a low energy and a wide gap. Each was built from chosen groups, with no dangling bond, by Wooten, Winer and Weaire's bond switching on our own rough springs, at a chosen 2.12 g/cm³, so its chemistry is assumed, and a deposited film has more defects. The learned potential PET-MAD-S 1.6 then relaxed each, with or without a brief anneal, and kept whichever of 40 or more local disturbances lowered it, and r²SCAN+rVV10 relaxed it to zero stress. This record uses 2 of them.", "check_against_measurements": "This film and charge haven't been checked. In the method's main check, which it missed, singly charged ions' barriers in SiO₂ and As₂Se₃ were about a quarter too low. Six looser comparisons were from 56% too low to 31% too high, and four disputed or doubtful measurements were missed by factors of 2 to 9.", "known_errors": "Cells' barriers scatter by a median 21% of their mean. A missed chain leaves a barrier too high, and a missed site too low. Searched twice as hard from another seed, 11 barriers under 2.8 eV moved by a mean of 7% (37% at worst). Higher ones are usually too high: 11 moved by a mean of 12% (39% at worst), mostly downwards. The RPA, at r²SCAN's structures, differed from 113 full shells' barriers by a mean of 4%, and VASP's r²SCAN from 14 barriers by 1%. In cells four times as large, 9 barriers at charge +1 moved by a mean of 1.4%, and 3 other saddles weren't found again. Real films have rarer and deeper traps, and other defects, than a few small cells do.", "film_alone": {"atoms_in_a_cell": {"Si": 30, "B": 8, "O": 72}, "density_g_per_cm3": 2.11, "r²SCAN_permittivity_at_Γ_as_a_median_of_three_cells": {"static": 3.62, "optical": 2.11}, "gap_at_Γ_eV": {"r²SCAN": 6.36, "r²SCAN+rVV10": 6.22, "PBEsol": 5.68, "HSE06": 7.48, "DD-PBE0": 10.54}}, "definitions": "A cell's barrier is the highest top on the lowest chain of hops found that takes the guest from its lowest site to a site at least 10 Å away, and counts from the lowest site. The search, in r²SCAN, pulled the guest from the low sites in many directions, ran elastic bands between some of them, converged the saddles that mattered, and relaxed to both sides of each. The other methods were run only at the first site and r²SCAN's one or two highest tops, so they can miss their own highest. It's that atom's own barrier, with no field and no other defect. The charge is the whole cell's, and the barrier has no correction for its images. The film's strain energy is that of its atoms as they stand, with the guest taken away, over the untouched film. Its lasting change compares the last site with the first, each emptied and relaxed. Two of the film's atoms count as bonded up to 0.33 Å over their covalent radii's sum, unless both are Si, Ge, B or P and they share two or more N, O or C neighbours. A bond is listed as broken or made only if their distance also changes by over 0.5 Å, and a metal's contacts with metals, Si or Ge aren't listed.", "this_charge's_mean_energy_over_the_stablest_at_mid-gap_eV": {"r²SCAN": 0.0, "HSE06": 0.0}, "mean_barrier_eV": {"r²SCAN": 1.25, "r²SCAN+rVV10": 1.24, "PBEsol": 1.15, "HSE06": 1.23, "DD-PBE0": 1.2}, "methods_spread_percent_of_r²SCAN's": 8, "methods_agree_on_the_cells'_order": true, "rates": {"about": "log₁₀ of the rate a second of such a move, from each method's mean barrier, with an assumed prefactor of 10¹³ a second, no field, and the film and the charge unchanged. An error of 0.2 eV is 1.5 powers of ten at 400 °C.", "100 °C": {"r²SCAN": -3.9, "r²SCAN+rVV10": -3.7, "PBEsol": -2.5, "HSE06": -3.6, "DD-PBE0": -3.2, "r²SCAN's_slowest_and_fastest_cells": [-10.3, 2.6]}, "400 °C": {"r²SCAN": 3.6, "r²SCAN+rVV10": 3.7, "PBEsol": 4.4, "HSE06": 3.8, "DD-PBE0": 4.0, "r²SCAN's_slowest_and_fastest_cells": [0.1, 7.2]}}, "by_cell": {"cell 1": {"search": "131 pulls and 6 bands met 32 sites and 15 converged saddles, in 5,239 force calls, of which the last 3,571 gained little or nothing.", "barrier_eV": {"r²SCAN": 0.77, "r²SCAN+rVV10": 0.77, "PBEsol": 0.73, "HSE06": 0.74, "DD-PBE0": 0.64}, "r²SCAN": {"lowest_site": {"film's_bonds_changed": "none", "neighbours_Å": "O 2.61, O 2.66, O 2.67, O 2.70, O 2.74, O 2.85", "guest's_Bader_charge_e": 1.76, "cell's_moment_μB": 0, "film's_strain_energy_eV": 1.33, "atoms_within_3.6_Å_of_the_guest_xyz": "O 0.95 -2.24 0.93; O -2.11 1.56 0.44; O -2.45 -0.86 0.64; O 0.09 2.06 -1.74; O -1.39 -1.97 -1.30; O 1.37 -0.06 -2.50; Si 1.52 1.57 -2.41; Si -2.32 -2.36 0.01; O 2.68 -0.94 1.75; B 2.29 -2.17 1.35; Si -3.37 0.49 0.45; O 2.62 1.85 -1.28; O -0.43 3.12 1.71"}, "highest_top": {"distance_from_the_lowest_site_Å": 2.5, "film's_bonds_changed_since_then": "none", "neighbours_Å": "O 2.51, O 2.56, O 2.61, O 2.67, O 2.72, O 2.83", "guest's_Bader_charge_e": 1.75, "cell's_moment_μB": 0, "lowest_empty_level": {"over_the_film's_valence_edge_eV": 3.91, "share_on_the_guest": 0.3}, "film's_strain_energy_eV": 1.47, "atoms_within_3.6_Å_of_the_guest_xyz": "O -0.13 2.23 -1.13; O 0.85 -1.28 2.05; O -0.94 0.18 -2.43; O 0.36 1.22 2.35; O -1.24 -2.06 1.28; O 2.11 1.66 -0.90; B 0.06 -2.35 1.67; B 1.17 2.67 -0.90; Si -1.13 1.83 -2.37; Si 1.05 -0.06 3.15"}, "hops": [{"top_eV": 0.77, "neighbours_at_the_top_Å": "O 2.51, O 2.56, O 2.61, O 2.67, O 2.72, O 2.83", "next_site_eV": 0.49, "neighbours_there_Å": "O 2.61, O 2.63, O 2.65, O 2.69, O 2.80, O 3.13", "guest_moves_Å": 3.9, "film's_largest_move_Å": 0.6, "lesser_sites_passed": 2}, {"top_eV": 0.7, "neighbours_at_the_top_Å": "O 2.47, O 2.53, O 2.64, O 2.76, O 2.81, O 3.07", "next_site_eV": 0.47, "neighbours_there_Å": "O 2.52, O 2.58, O 2.61, O 2.71, O 3.09, O 3.14", "guest_moves_Å": 2.7, "film's_largest_move_Å": 0.5, "lesser_sites_passed": 1}, {"top_eV": 0.7, "neighbours_at_the_top_Å": "O 2.52, O 2.52, O 2.67, O 3.07", "next_site_eV": 0.4, "neighbours_there_Å": "O 2.57, O 2.63, O 2.66, O 2.82, O 2.91", "guest_moves_Å": 2.5, "film's_largest_move_Å": 0.5}, {"top_eV": 0.59, "top_is": "a site with next to no barrier beside it", "neighbours_at_the_top_Å": "O 2.50, O 2.59, O 2.84, O 2.91, O 3.12", "next_site_eV": 0.59, "neighbours_there_Å": "O 2.50, O 2.59, O 2.84, O 2.91, O 3.12", "guest_moves_Å": 2.7, "film's_largest_move_Å": 0.4, "lesser_sites_passed": 1}], "film's_bonds_changed_at_the_end": "none", "lasting_change_in_the_film_eV": 0.0}}, "cell 2": {"search": "134 pulls and 5 bands met 26 sites and 9 converged saddles, in 7,160 force calls, of which the last 4,111 gained little or nothing.", "barrier_eV": {"r²SCAN": 1.72, "r²SCAN+rVV10": 1.71, "PBEsol": 1.57, "HSE06": 1.72, "DD-PBE0": 1.76}, "r²SCAN": {"lowest_site": {"film's_bonds_changed": "none", "neighbours_Å": "O 2.63, O 2.66, O 2.68, O 2.70, O 2.86, O 2.86, O 2.91, O 3.08", "guest's_Bader_charge_e": 1.76, "cell's_moment_μB": 0, "film's_strain_energy_eV": 1.22, "atoms_within_3.6_Å_of_the_guest_xyz": "O -2.50 0.49 -0.68; O -2.07 0.52 1.59; O 0.06 -2.54 0.84; O 0.37 -0.77 2.56; O 1.77 1.93 1.15; O 1.33 2.11 -1.40; O 0.86 -1.18 -2.52; O -0.67 -2.59 -1.53; B -2.98 0.73 0.59; Si 0.69 -2.38 2.34; B 0.21 -2.41 -2.57; Si 1.99 2.93 -0.14"}, "highest_top": {"distance_from_the_lowest_site_Å": 9.6, "film's_bonds_changed_since_then": "none", "neighbours_Å": "O 2.43, O 2.46, O 2.49, O 2.66, O 2.75, O 3.11", "guest's_Bader_charge_e": 1.72, "cell's_moment_μB": 0, "film's_strain_energy_eV": 1.66, "atoms_within_3.6_Å_of_the_guest_xyz": "O 1.39 0.21 1.98; O 0.66 -2.29 -0.61; O -1.62 0.97 -1.62; O -2.19 1.29 0.79; O -0.51 -1.06 -2.48; O 1.96 0.71 -2.31; Si -2.32 2.08 -0.62; O -0.91 0.93 2.96; Si -1.16 0.32 -3.05; B 1.02 1.64 -2.68; O 1.38 -2.37 1.89; Si 0.26 -2.46 -2.23; Si 0.67 1.26 3.06; Si 2.38 -1.13 2.23; Si 0.79 -3.31 0.71; O 0.92 2.77 -1.95"}, "hops": [{"top_eV": 0.45, "top_is": "the highest point of a pull or a band, as no saddle converged", "neighbours_at_the_top_Å": "O 2.55, O 2.67, O 2.79, O 2.81, O 2.94, O 3.01, O 3.10", "next_site_eV": 0.2, "neighbours_there_Å": "O 2.62, O 2.63, O 2.66, O 2.67, O 2.76, O 2.83", "guest_moves_Å": 0.2, "film's_largest_move_Å": 1.0}, {"top_eV": 0.68, "neighbours_at_the_top_Å": "O 2.51, O 2.57, O 2.71, O 2.72, O 2.79, O 2.86, O 3.07", "next_site_eV": 0.34, "neighbours_there_Å": "O 2.56, O 2.60, O 2.65, O 2.76, O 2.77, O 2.81, O 2.87, O 2.89, O 3.00", "guest_moves_Å": 3.9, "film's_largest_move_Å": 0.5}, {"top_eV": 1.49, "neighbours_at_the_top_Å": "O 2.47, O 2.48, O 2.50, O 2.57, O 2.65, O 2.86", "next_site_eV": 0.92, "neighbours_there_Å": "O 2.49, O 2.56, O 2.60, O 2.71, O 2.71, O 2.73, O 3.05, O 3.07", "guest_moves_Å": 3.3, "film's_largest_move_Å": 0.6}, {"top_eV": 1.6, "neighbours_at_the_top_Å": "O 2.44, O 2.51, O 2.52, O 2.75, O 2.89, O 2.90, O 3.14", "next_site_eV": 0.4, "neighbours_there_Å": "O 2.52, O 2.61, O 2.61, O 2.76, O 2.77, O 2.79", "guest_moves_Å": 4.5, "film's_largest_move_Å": 0.4, "lesser_sites_passed": 1}, {"top_eV": 1.09, "neighbours_at_the_top_Å": "O 2.71, O 2.71, O 2.73, O 2.73, O 2.75, O 2.95", "next_site_eV": 0.83, "neighbours_there_Å": "O 2.61, O 2.64, O 2.67, O 2.70, O 2.71, O 2.71, O 2.72", "guest_moves_Å": 4.0, "film's_largest_move_Å": 0.9, "lesser_sites_passed": 1}, {"top_eV": 1.72, "neighbours_at_the_top_Å": "O 2.43, O 2.46, O 2.49, O 2.66, O 2.75, O 3.11", "next_site_eV": 0.78, "neighbours_there_Å": "O 2.54, O 2.63, O 2.67, O 2.69, O 2.70, O 2.80, O 2.82, O 2.91, O 3.20", "guest_moves_Å": 5.0, "film's_largest_move_Å": 0.8, "lesser_sites_passed": 1}], "film's_bonds_changed_at_the_end": "none", "lasting_change_in_the_film_eV": -0.07}}}, "run_times": ["further relaxations at one charge, in r²SCAN at the searches' cutoff, in our DFT code, 2 runs (111 atoms): 82 to 83 s each on one H100.", "a stretch of the search for hops, in r²SCAN at the searches' cutoff, in our DFT code, 2 runs (111 atoms): 521 to 718 s each on one H100.", "single points in r²SCAN, with the search for lower states, in our DFT code, 7 runs (110 to 111 atoms): 138 to 486 s each on 8 vCPUs (AMD EPYC 9755).", "single points in r²SCAN, then r²SCAN+rVV10, then PBEsol, with the search for lower states, in our DFT code, 6 runs (111 atoms): 91 to 210 s each on 8 vCPUs (AMD EPYC 9755).", "single points in HSE06, then DD-PBE0, with the search for lower states, in our DFT code, 6 runs (111 atoms): 15 to 25 s each on one H100.", "relaxations of the film with the guest taken out, in r²SCAN at the searches' cutoff, in our DFT code, 2 runs (110 atoms): 316 to 467 s each on 4 vCPUs (AMD EPYC 9755)."]}